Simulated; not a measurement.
{"formula": "Na3La2PuTe6", "space_group": "C2/m", "property": "electric field gradients and quadrupole couplings", "method": {"name": "r²SCAN+rVV10", "program": "dft", "known_error": "In our tests on 74 crystals, none a known magnet or with a U, 83 quadrupole couplings lay typically 10% from the measured ones, but small ones can be far off, and in four salts with nearly degenerate d orbitals Fe's Mössbauer splittings were mostly 1.6 to 3 times too large."}, "notes": ["The gradients are for atoms at rest. Vzz is the tensor's principal value of largest size. A coupling is the size of eQVzz/h, for the isotope's tabulated quadrupole moment Q (Stone, IAEA, INDC(NDS)-0833, 2021). A site's number counts its element's sites in the structure's order.", "Spin–orbit coupling is left out, which can move the gradients at and beside Pu and Te. In our tests it moved some heavy elements' by next to nothing, and Bi's in Bi₂Se₃ by over half.", "The gradients are those of the magnetic state, whose order, uneven filling of the orbitals or slight distortion can give a site a gradient or an asymmetry that the structure's symmetry forbids. Where it makes a site's atoms differ, the largest is given. An NQR line leaves out the hyperfine field of that order, which would split it.", "The remaining notes are on the crystal's structure and ground state.", "A partly filled 5f shell has several states in r²SCAN, and a calculation can end in one that is up to 0.1 eV per atom above the lowest, with another gap and another ranking of the magnetic orders.", "With moments on an open 5f shell, the gap in r²SCAN+rVV10 was typically one to two thirds of HSE06's in our tests, both without spin–orbit coupling, which may narrow them.", "With spin–orbit coupling a gap in r²SCAN+rVV10 is usually too narrow, so it needn't be nearer the real one than the gap without.", "r²SCAN+rVV10 can choose the wrong magnetic order, or give one to a crystal that really has none."], "caution": "The crystal's structure or ground state is in some doubt; see the notes after the results.", "values": {"sites": {"Na1": {"Vzz_1e21_V_per_m2": 0.129, "asymmetry": 0.26, "Vzz_axis": "towards a neighbouring Te", "isotope": "23Na", "quadrupole_coupling_size_MHz": 0.324, "highest_NQR_line_MHz": 0.164}, "Na2": {"Vzz_1e21_V_per_m2": -0.089, "asymmetry": 0.07, "Vzz_axis": "towards a neighbouring Te", "isotope": "23Na", "quadrupole_coupling_size_MHz": 0.223, "highest_NQR_line_MHz": 0.112}, "La": {"Vzz_1e21_V_per_m2": 1.73, "asymmetry": 0.02, "isotope": "139La", "quadrupole_coupling_size_MHz": 8.6, "highest_NQR_line_MHz": 1.84}, "Pu": {"Vzz_1e21_V_per_m2": null}, "Te1": {"Vzz_1e21_V_per_m2": -0.95, "asymmetry": 0.29}, "Te2": {"Vzz_1e21_V_per_m2": 2.37, "asymmetry": 0.24}}}, "structure": {"cell": {"a": 7.954, "b": 13.732, "c": 7.835, "beta": 109.69}, "sites": [["Na", "2a", 0, 0, 0], ["Na", "4g", 0, 0.332, 0], ["La", "4h", 0, 0.1665, 0.5], ["Pu", "2d", 0, 0.5, 0.5], ["Te", "4i", 0.2535, 0, 0.7435], ["Te", "8j", 0.2448, 0.3364, 0.7439]], "relaxed_in": "r²SCAN+rVV10", "starting_structure": "a calculated one from the Alexandria database"}, "ground_state": {"method": "r²SCAN+rVV10", "program": "dft", "energy_above_hull_meV_per_atom": 0, "magnetic_order": "antiferromagnetic", "kind_of_order_is_decided_in_this_method": false}, "notes_on_the_results": {"notes": ["In 10²¹ V/m², Vzz comes out as +5.33 (asymmetry 0.68) at Pu. That isn't given as a value, since the f shell may be partly filled, and this calculation can't be relied on for which of its orbitals are filled.", "The remaining notes are on the crystal's structure and ground state.", "The ground state's moments on plutonium are the spins alone, without the orbital moments that spin–orbit coupling brings. The real moments on plutonium, and their order, may be quite different, or they may vanish.", "The magnetic order is undecided, since the lowest states are too close to rank with confidence.", "The gap depends on the order: in r²SCAN+rVV10 and on the same k-points, another state, with a net moment of 5.0 μB per formula unit, has a gap that is 0.13 eV narrower.", "The ground state's band edges weren't searched for again with spin–orbit coupling, so its gap with that may be too wide."]}, "run_times": {"this_property": ["r²SCAN+rVV10 single point with electric field gradients (24 atoms, 48 k-points, spin-polarised): 3.2 min on 16 vCPUs (Intel Xeon)."]}}